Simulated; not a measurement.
{"formula": "CsAlP2Se6S", "space_group": "C2", "property": "effective masses", "method": {"name": "r²SCAN+rVV10 without spin–orbit coupling or phonons, as the bare bands' conductivity masses, averaged over each edge's carriers at 300 K", "program": "The DFT code and BoltzTraP2 26.3.1", "known_error": "In our tests against HSE06 with spin–orbit coupling, r²SCAN's mean masses were 8% off for the electrons of 12 semiconductors and 13% off for the holes of nine, which were mostly too light."}, "notes": ["A carrier's mass is the harmonic mean over directions.", "The distance to the next band is the least at one k-point, among the states within 0.1 eV of the edge.", "Coordinates of k are in the reciprocal axes of the conventional cell.", "The remaining notes are on the crystal's structure and ground state.", "The gap in r²SCAN+rVV10 is typically 20 to 30% too narrow, by our tests."], "values": {"electron_mass_mₑ": 0.7, "electron_masses_by_direction_mₑ": {"at 16° from the normal to the bc plane": 0.33, "along b": 1.1, "at 16° from c": 3.2}, "electron_density_of_states_mass_mₑ": 1.3, "effective_density_of_conduction_states_at_300_K_per_cm3": 3.5e+19, "conduction_bottom_at": "Γ", "distance_to_the_next_conduction_band_eV": 0.53, "hole_mass_mₑ": 1.2, "hole_masses_by_direction_mₑ": {"along b": 0.65, "at 11° from [101]": 1.1, "at 21° from c": 7.2}, "hole_density_of_states_mass_mₑ": 2.2, "effective_density_of_valence_states_at_300_K_per_cm3": 8.2e+19, "valence_top_at": "near k = (0.21, 0, −0.27)", "distance_to_the_next_valence_band_eV": 0.09}, "structure": {"cell": {"a": 8.957, "b": 10.171, "c": 6.819, "beta": 98.35}, "sites": [["Cs", "2a", 0, 0, 0], ["Al", "2b", 0, 0.5657, 0.5], ["P", "4c", 0.1961, 0.2173, 0.5725], ["Se", "4c", 0.1409, 0.3927, 0.7307], ["Se", "4c", 0.1599, 0.5881, 0.2239], ["Se", "4c", 0.1847, 0.7367, 0.6838], ["S", "2b", 0, 0.0945, 0.5]], "relaxed_in": "r²SCAN+rVV10", "starting_structure": "a calculated one from the Open Quantum Materials Database"}, "ground_state": {"method": "r²SCAN+rVV10", "program": "dft", "energy_above_hull_meV_per_atom": 7, "magnetic_order": "none"}, "run_times": {"this_property": ["r²SCAN+rVV10 single point with band energies, 6 runs (11 atoms, 36 k-points): from 10 s (bands at 255 k-points) to 48 s (bands at 320 k-points) on 16 vCPUs, summing to 2.4 min.", "r²SCAN+rVV10 single point with band energies (11 atoms, 36 k-points, bands at 1 k-point): 21 s on 4 vCPUs (Intel Xeon).", "BoltzTraP2, band interpolation and Boltzmann transport (11 atoms, 6 bands, 811 irreducible k-points): 28 s on 4 vCPUs (Intel Xeon).", "Together these used 41 vCPU-minutes."]}}